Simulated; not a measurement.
{"formula": "NiInF6", "space_group": "P-1", "property": "lattice thermal conductivity", "of": {"temperature_K": 300}, "method": {"name": "the phonons' Boltzmann equation with three-phonon, four-phonon and isotope scattering but none by spins, and wave-like tunnelling between branches, on forces from r²SCAN+U", "program": "The DFT code, phono3py 4.13 and FourPhonon 1.3, with our own scripts for the force constants", "known_error": "In our test of r²SCAN near 300 K on 44 crystals that are bonded in three dimensions, it lay typically 13% above single crystals' measured values and 50% above polycrystals', and one in ten was off by a factor of 2. None of those was a metal or a magnet, or held hydrogen."}, "notes": ["The crystal is taken as perfectly ordered, and any mixing of its elements on one kind of site, as in a solid solution, would usually lower the conductivity, and greatly if their masses differ widely.", "The conductivity is a mean over directions, for the perfect lattice as it is at 0 K, whether or not that survives to this temperature.", "The force constants were fitted to the forces in 178 randomly displaced supercells, with Born charges found by perturbation theory with PBEsol+U, on the crystal as relaxed in that, with a U of 6.2 eV on Ni.", "The forces are those of the ferromagnetic state that was calculated, at 0 K. Heat that the spins carry is left out, and so is their scattering of phonons. That scattering would lower the lattice's part, above all where the spins are disordered. In our test at 300 K, MnF₂, MnO and MnTe, and NiO and Fe₂O₃ with a U, came out at 0.7 to 1.4 times their measured conductivities, but Cr₂O₃ at 3.4 times.", "The strongest bonds set the cubic forces' share, which says little of a loosely held atom.", "The carriers' medians are weighted by the heat that each mode carries, and that of the free path needn't be the product of the other two. These medians follow whichever modes still carry the heat, so more scattering can raise them.", "Branches are counted from the lowest at each wavevector.", "The phonons' mesh has 1,331 wavevectors, and a listed mode's share of the heat is that of all its equivalent wavevectors together. The modes nearest Γ also stand for the longer waves that the mesh misses, so their shares, and those of the lowest frequencies, depend on the mesh.", "Tunnelling between branches is in the conductivity, and is left out of the shares of the heat and of the medians.", "An element's sites are numbered in the order in which the structure lists them.", "The heat capacity and the diffusivity too are the vibrations' alone.", "Wavevectors q are in the reciprocal axes of the conventional cell.", "The remaining notes are on the crystal's structure and ground state.", "In our tests on five chlorides and bromides, the gap in r²SCAN with a U was up to 1.5 eV too narrow. We have tested no fluoride, whose gap may be several eV too narrow.", "r²SCAN+U can choose the wrong magnetic order, or give one to a crystal that really has none.", "With a U, an order of the d orbitals can distort a crystal far more than it really does."], "caution": "The crystal's structure or ground state is in some doubt; see the notes after the results.", "values": {"conductivity_W_per_m_K": 5.3, "conductivity_by_axis_W_per_m_K": {"a": 4.5, "b": 4.9, "c": 5.6}, "principal_conductivities_W_per_m_K": [4.3, 5.0, 6.6], "isotopically_pure_conductivity_W_per_m_K": 5.3, "conductivity_in_100_nm_grains_W_per_m_K": 3.9, "conductivity_by_axis_within_one_100_nm_grain_W_per_m_K": {"a": 3.3, "b": 3.7, "c": 4.0}, "frequency_below_which_heat_is_carried_in_100_nm_grains_cm-1": {"50%": 62, "90%": 165}, "percent_of_heat_by_the_lowest_three_branches_in_100_nm_grains": 82, "lattice_thermal_diffusivity_mm2_per_s": 1.9, "isochoric_heat_capacity_MJ_per_m3_K": 2.78, "heat_carriers": {"median_free_path_nm": 25, "median_speed_km_per_s": 3.0, "median_lifetime_ps": 8.5, "percent_of_heat_capacity_that_carries_half_the_heat": 1.2}, "frequency_below_which_heat_is_carried_cm-1": {"50%": 51, "90%": 145}, "percent_of_heat_by_frequency_cm-1": {"0 to 25": 15, "25 to 50": 34, "50 to 75": 27, "75 to 100": 11, "100 to 125": 2, "125 to 150": 3, "150 to 175": 3, "175 to 200": 1, "200 to 225": 1, "over 225": 5}, "percent_of_heat_by_branch": {"1": 34, "2": 33, "3": 20, "4": 1, "5": 2, "6": 2, "7 to 24": 8}, "modes_that_carry_the_most_heat": [{"branch": 3, "at": "q = (1/11, 0, 0)", "equivalent_wavevectors": 2, "frequency_cm-1": 28, "speed_km_per_s": 5.1, "lifetime_ps": 31, "percent_of_heat": 1.9}, {"branch": 3, "at": "q = (0, 0, 1/11)", "equivalent_wavevectors": 2, "frequency_cm-1": 31, "speed_km_per_s": 4.5, "lifetime_ps": 40, "percent_of_heat": 1.8}, {"branch": 3, "at": "q = (0, 1/11, 0)", "equivalent_wavevectors": 2, "frequency_cm-1": 27, "speed_km_per_s": 5.0, "lifetime_ps": 30, "percent_of_heat": 1.8}, {"branch": 2, "at": "q = (0, 1/11, 0)", "equivalent_wavevectors": 2, "frequency_cm-1": 23, "speed_km_per_s": 4.1, "lifetime_ps": 45, "percent_of_heat": 1.7}, {"branch": 1, "at": "q = (1/11, 1/11, 1/11)", "equivalent_wavevectors": 2, "frequency_cm-1": 21, "speed_km_per_s": 4.1, "lifetime_ps": 34, "percent_of_heat": 1.4}, {"branch": 1, "at": "q = (0, 1/11, 0)", "equivalent_wavevectors": 2, "frequency_cm-1": 21, "speed_km_per_s": 3.9, "lifetime_ps": 32, "percent_of_heat": 1.1}, {"branch": 1, "at": "q = (1/11, 0, 0)", "equivalent_wavevectors": 2, "frequency_cm-1": 20, "speed_km_per_s": 3.7, "lifetime_ps": 34, "percent_of_heat": 1.1}, {"branch": 2, "at": "q = (1/11, 1/11, 1/11)", "equivalent_wavevectors": 2, "frequency_cm-1": 25, "speed_km_per_s": 3.4, "lifetime_ps": 37, "percent_of_heat": 1.0}], "heat_capacity_weighted_anharmonic_linewidth_percent_of_frequency": 3.2, "cubic_forces_at_classical_thermal_displacements_percent_of_harmonic": 20, "four_phonon_percent_of_heat_carrying_phonons_scattering": 10, "tunnelling_percent_of_conductivity": 6}, "structure": {"cell": {"a": 4.911, "b": 4.969, "c": 5.35, "alpha": 64.76, "beta": 62.79, "gamma": 62.14}, "sites": [["Ni", "1a", 0, 0, 0], ["In", "1h", 0.5, 0.5, 0.5], ["F", "2i", 0.0807, 0.7732, 0.7678], ["F", "2i", 0.2385, 0.6139, 0.2445], ["F", "2i", 0.372, 0.0893, 0.765]], "relaxed_in": "r²SCAN+U (U = 2.4 eV on Ni)", "starting_structure": "a calculated one, made by putting other elements into a structure from the Materials Project or the Crystallography Open Database and relaxing it with the learned potential PET-OMat"}, "ground_state": {"method": "r²SCAN+U", "program": "dft", "energy_above_hull_meV_per_atom": 23, "magnetic_order": "ferromagnetic", "kind_of_order_is_decided_in_this_method": false}, "notes_on_the_results": {"notes": ["The direction of the lowest principal value lies 22° from a.", "The conductivity would be 11% higher without four-phonon scattering, and unchanged in the relaxation-time approximation.", "Our own correction for the longest sound waves, which phono3py's mesh samples poorly, gives 11% of the conductivity.", "The grains' walls are taken to scatter every phonon. The conductivity in grains includes 0.30 W/(m K) of tunnelling, which was calculated again with the walls' scattering added to the modes' widths. The values by axis within one grain include tunnelling.", "Tunnelling isn't calculated again for the mean values without four-phonon scattering and with one isotope of each element, but is held at 0.30 W/(m K).", "By the fitted force constants, the lowest optical mode at Γ is 139 cm⁻¹, with 100% of its kinetic energy on F (50% on F1 and 41% on F3); and the lowest mode of the waves that double the cell, at q = (1/2, 1/2, 0), is 61 cm⁻¹, with 45% of its kinetic energy on In, 35% on F (16% on F2 and 13% on F1) and 21% on Ni. A mode can be low because its atoms are heavy, so these shares needn't show which atom is held most loosely.", "A separate calculation of its harmonic spectrum, by frozen waves, found no imaginary mode at its own wavevectors.", "The remaining notes are on the crystal's structure and ground state.", "The crystal's relaxation began in space group R-3 with 8 atoms in the primitive cell, and didn't keep that symmetry.", "The magnetic order is undecided, since the lowest states are too close to rank with confidence.", "The gap depends on the order: in r²SCAN+U and on the same k-points, another state, with opposed spins and no net moment, has a gap that is 0.15 eV wider."]}, "run_times": {"this_property": ["Drawing of randomly displaced supercells: 2 s on 4 vCPUs (AMD EPYC).", "r²SCAN+U single point, 164 runs (spin-polarised): from 15 s (24 atoms, 24 k-points) to 2.4 min (40 atoms, 50 k-points) on 16 vCPUs (AMD EPYC), summing to 81 min.", "r²SCAN+U single point, 18 runs (24 atoms, 18 k-points, spin-polarised): 29 to 68 s each on 4 vCPUs (AMD EPYC), summing to 12 min.", "PBEsol+U single point, 4 runs (8 atoms, spin-polarised): from 10 s (48 k-points, light settings) to 16 s (100 k-points) on 4 vCPUs (AMD EPYC), summing to 50 s.", "PBEsol+U single point (8 atoms, 392 k-points, spin-polarised): 11 s on 16 vCPUs (AMD EPYC).", "PBEsol+U search for the lowest filling of the orbitals, 2 runs (8 atoms, 3×3×3 k-mesh, spin-polarised, light settings): 6 to 12 s each on 4 vCPUs (AMD EPYC).", "PBEsol+U relaxation (8 atoms, 100 k-points, spin-polarised, 8 steps): 12 s on 16 vCPUs (AMD EPYC).", "PBEsol+U single point with band energies, 3 runs (8 atoms, 392 k-points, spin-polarised): from 12 s (bands at 59 k-points) to 14 s (bands at 325 k-points) on 16 vCPUs (AMD EPYC), summing to 39 s.", "PBEsol+U DFPT permittivity and Born charges with their ground state (8 atoms, 240 k-points, further k-points of its own for the field's response, spin-polarised): 37 s on 16 vCPUs (AMD EPYC).", "phono3py and FourPhonon, phonon Boltzmann transport with three-phonon scattering and randomly sampled four-phonon processes, after a fit of force constants to given forces (8 atoms, 1,331 three-phonon q-points): 8.1 min on 16 vCPUs (AMD EPYC).", "Together these used 25 vCPU-hours."]}}